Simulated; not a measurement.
{"formula": "AuHfN", "space_group": "Pmmn", "property": "orbital make-up of the electronic states", "method": {"name": "r²SCAN, with Löwdin's projections of the states", "program": "our DFT code", "known_error": "In our tests on 61 crystals, our DFT code and VASP agreed within 0.05 eV on a centre and 1 point on a share nine times in ten, but another choice of orbitals often changes a share by 10 to 60% of itself, and typically moves a centre by 0.1 eV, or by 0.3 for an early metal's d and 0.7 for a metal's p."}, "notes": ["Our DFT code projects the states on free atoms' orbitals, made orthogonal by Löwdin's method, and our own script averages over energy, so counts and shares are approximate.", "A shell's centre is the mean energy of the middle 80% of its filled states, over all its element's atoms, and its marks are the means around their 10% and 90% points. Its count includes its share of the bonds, so a formally empty shell has one too.", "What a shell has below the lowest energy that is counted, as in the 2s bands of N, O and F, is left out, so its count can be short.", "Energies are from the Fermi level, and states are counted down to −12 eV. A shell may have gaps between its marks, so its centre is a mean and needn't be a level. Weight in a distant band can pull a mark far out, and the centre too.", "Densities of states are of both spins, and are converged to about 5%, except beside narrow peaks and in dips. Those at the Fermi level are averaged over about 0.1 eV, so beside a steep edge they take in its tail.", "These states are calculated without spin–orbit coupling, which would split Au 5d and Hf 5d."], "caution": "Some of these results are doubtful; see the notes after them.", "structure": {"origin_choice": 2, "cell": {"a": 3.708, "b": 4.032, "c": 6.404}, "sites": [["Au", "2a", 0.25, 0.25, 0.0001], ["Hf", "2b", 0.25, 0.75, 0.636], ["N", "2a", 0.25, 0.25, 0.5226]], "relaxed_in": "r²SCAN", "starting_structure": "a calculated one from the Alexandria database"}, "values": {"filled_shells": {"Au 5d": {"electrons_per_atom": 9.6, "centre_eV": -5.25, "lower_mark_eV": -6.8, "upper_mark_eV": -3.6}, "Hf 5d": {"electrons_per_atom": 2.2, "centre_eV": -4.92, "lower_mark_eV": -6.7, "upper_mark_eV": -2.1}, "N 2p": {"electrons_per_atom": 4.1, "centre_eV": -4.57, "lower_mark_eV": -6.4, "upper_mark_eV": -2.5}}, "states_at_the_fermi_level_per_eV_per_atom": 0.15, "mean_states_per_eV_per_atom_in_ranges_from_the_fermi_level": {"−1.5 to 0 eV": 0.13, "−0.3 to 0 eV": 0.15, "0 to 0.3 eV": 0.16, "0 to 1.5 eV": 0.39}, "shares_at_the_fermi_level_percent": {"Hf 5d": 30, "N 2p": 8, "Au 5d": 8, "the rest": 54}, "states_at_the_fermi_level_per_eV_per_atom_of_its_element": {"Au 5d": 0.035, "Hf 5d": 0.14, "N 2p": 0.037}}, "ground_state": {"method": "r²SCAN", "program": "our DFT code", "energy_above_hull_meV_per_atom": 39, "magnetic_order": "none"}, "notes_on_the_results": {"notes": ["Within 1.5 eV of the Fermi level the density of states, per eV and atom and averaged over about 0.1 eV, is highest (0.57) at +1.35 eV. Within 1.5 eV of the Fermi level it is lowest (0.11) at −1.05 eV.", "The rest of the states lies in shells that aren't named, such as most elements' outer s, or in no orbital, as between the atoms. At the Fermi level it is so large that the named shells are a poor description. Most metals' empty p shells aren't projected on, so their neighbours' counts and shares take in part of that weight."]}, "run_times": {"this_property": ["Our DFT code, r²SCAN single point with density of states (6 atoms, 540 k-points, 2,880-point k-mesh for the density of states): 20 s on 16 vCPUs (AMD EPYC)."]}}